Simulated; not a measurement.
{"formula": "MgCdSe2", "space_group": "P-4m2", "property": "infrared spectrum", "method": {"name": "r²SCAN+rVV10, from the harmonic vibrations at Γ and the Born charges, with the response to a field in r²SCAN", "program": "dft", "known_error": "In our tests of r²SCAN on 200 measured infrared and Raman lines of 41 crystals, half of the frequencies were within 1.6% and nine in ten within 7%, soft ones worst, but no intensity was compared with a measurement."}, "notes": ["By symmetry, the optical modes are A1, seen in Raman spectra alone; and 2B2 + 3E, seen in both Raman and infrared spectra.", "The lines are at their harmonic, transverse frequencies. Stability away from Γ wasn't calculated. Intensities are areas, averaged over directions and for a mole of the formula as it's written. A relative one has the largest as 100, and is null where symmetry forbids the line. Brackets give the direction of the field that is absorbed. Only the main shares of the kinetic energy are given. A line with no motion named may still stretch bonds.", "The remaining notes are on the crystal's structure and ground state.", "The gap in r²SCAN+rVV10 is typically 20 to 30% too narrow, by our tests."], "structure": {"cell": {"a": 4.259, "c": 5.991}, "sites": [["Mg", "1a", 0, 0, 0], ["Cd", "1c", 0.5, 0.5, 0.5], ["Se", "2g", 0, 0.5, 0.2388]], "relaxed_in": "r²SCAN+rVV10", "starting_structure": "a calculated one, made by putting other elements into a structure from the Materials Project or the Crystallography Open Database and relaxing it with the learned potential PET-OMat"}, "values": {"infrared_active_lines": 5, "strongest_line_cm-1": 280, "its_intensity_km_per_mol": 370, "total_intensity_km_per_mol": 865, "highest_polar_longitudinal_frequency_cm-1": 323, "lines": [{"frequency_cm-1": 58, "symmetry": "E (⊥ c)", "relative_intensity": 1, "raman_active": true, "kinetic_energy": "Se 54%, Cd 30%, Mg 16%"}, {"frequency_cm-1": 162, "symmetry": "B2 (∥ c)", "relative_intensity": 24, "raman_active": true, "kinetic_energy": "Cd 61%, Se 38%", "motion": "stretches Cd–Se"}, {"frequency_cm-1": 174, "symmetry": "A1", "relative_intensity": null, "raman_active": true, "kinetic_energy": "Se 100%"}, {"frequency_cm-1": 174, "symmetry": "E (⊥ c)", "relative_intensity": 51, "raman_active": true, "kinetic_energy": "Se 68%, Cd 32%", "motion": "stretches Cd–Se"}, {"frequency_cm-1": 280, "symmetry": "E (⊥ c)", "relative_intensity": 100, "raman_active": true, "kinetic_energy": "Mg 76%, Se 24%", "motion": "stretches Mg–Se"}, {"frequency_cm-1": 288, "symmetry": "B2 (∥ c)", "relative_intensity": 57, "raman_active": true, "kinetic_energy": "Mg 90%", "motion": "stretches Mg–Se"}]}, "ground_state": {"method": "r²SCAN+rVV10", "program": "dft", "energy_above_hull_meV_per_atom": 14, "magnetic_order": "none"}, "notes_on_the_results": {"notes": ["The Born charges, as means over directions and each element's atoms, are 1.91 for Mg, 2.15 for Cd and −2.03 for Se."]}, "run_times": {"this_property": ["r²SCAN+rVV10 finite-difference Γ-point phonons with their ground state (4 atoms, 150 k-points): 59 s on 4 vCPUs (AMD EPYC).", "r²SCAN DFPT permittivity and Born charges with their ground state (4 atoms, 150 k-points, 600-point k-mesh for the field's response in a reduced basis): 76 s on 4 vCPUs (AMD EPYC).", "Together these used 9.0 vCPU-minutes."]}}